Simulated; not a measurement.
{"series": "the passivants of one O vacancy (at O179, a vacancy of O) in a stack of amorphous La₂O₃ on amorphous SiO₂, by the passivant", "what_changes": "the passivant", "about": "These values are gathered from the members' own records, and the series may have further members that aren't given here. A pair of members is compared in the methods that have both. The methods disagree on it if two put it in opposite orders, each by more than any stated margin, and it's otherwise too close to tell if one is within that margin. Signs are counted likewise. A percentage is null where the mean size is within the margin. Agreement between methods doesn't show that they're right.", "quantities": [{"quantity": "the binding energy against the free atoms or radicals, in eV, with the Fermi level at mid-gap in amorphous La₂O₃", "methods_and_checks": ["Plane-wave PAW DFT, with waves that fade out about a cutoff of 510 eV and end at 561, the one k-point (¼, ¼, ¼) and 0.01 eV of Gaussian smearing. The meta-GGA r²SCAN and the screened hybrid HSE06 each relaxed all the atoms, at a fixed lattice. The learned potential PET-MAD proposed the forms. Each defect is in its lowest held charge, and a group such as OH is whole unless a note says otherwise. A layer's band edges are calculated apart, in the same functional on a k-mesh, and lined up by the potential at its inner atoms. They are the bulk material's, and lack a thin layer's confinement, though a monolayer's are those of the lone sheet. A crystal's have r²SCAN's shift from spin–orbit coupling, which nothing else has, and a glass's lie in the tails of its bands. Against 10 measured activation energies of H₂'s reaction with dangling bonds and of the H's loss, with zero-point terms, HSE06 was 0.35 eV off on average (16% of their size). That missed our marks, but beat predicting no change between like cases. The others' mean misses were: HISS 0.36 eV (17%), r²SCAN 0.39 eV (18%). At the Si and Ge of a channel, its barriers counted from H₂ in the gas were on average 0.33 eV too low (21%), and its energies to free an H atom 0.48 eV too high (18%). Some of the measured barriers count from H₂ dissolved in the oxide, which could move that first error by 0.1 eV (6%) either way. Those are all in Si, SiGe, SiC or SiO₂, and no other material's, passivant's or step's energy was checked. r²SCAN's anharmonic X–H stretches were on average 2.6% from 12 measured ones, some of them on free surfaces. That failed our check, as it did no better between like cases than predicting no change. Against 10 measured levels of dangling bonds at Si and SiC under SiO₂, HSE06 was 0.58 eV off on average (28% of the gap). That failed our check, as it did no better between like cases than predicting no change. On Si its +1/0 levels were on average 0.31 eV too low (28%), and its 0/−1 levels 0.13 eV too high (12%). On SiC those of a C adatom over a second-layer C, which may not be the measured centre, were 2.01 eV too high (62%). Against 46 measured levels of main-group defects in bulk crystals, placed in the middle of such stacks' channels, HSE06 gave a value for 43, and was 0.13 eV off on average (7% of the gap). That missed our marks, but beat predicting no change between like cases. Against 24 measured levels of transition metals placed likewise, HSE06 was 0.18 eV off on average (13% of the gap). That passed our check. Against 9 measured levels in insulators, which are less surely assigned, HSE06 gave a value for 7, and was 0.54 eV off on average (8% of the insulator's calculated gap), mostly too low. That missed our marks, but beat predicting no change between like cases. Against 36 measured valence offsets at insulators, HSE06 was 0.73 eV off on average (36% of their size), mostly too low. That missed our marks, but beat predicting no change between like cases. HSE06's isotropic hyperfine couplings were a median of 22% from 9 measured ones. That missed our marks, but beat predicting no change between like cases."], "members": [{"member": "2 H", "note": "In HSE06's charge +4 the passivant has left the vacancy's neighbours, and bonds only to O165 and O90. The stack's own O90 lies within 1.2 Å of the vacant site, so that charge's energies and levels aren't those of an open vacancy. In HSE06's charge +3 the passivant has left the vacancy's neighbours, and bonds only to O165 and O90. The vacancy has itself moved or spread, so that charge's energies and levels include a rearrangement, which the bare defect's may lack. With the passivant: In HSE06's charge +3 every held start rebonded, so that the defect left the site at which it was made, or spread into the glass. A level to a charge that stayed includes that rearrangement, which needn't be undone when the carrier returns. With the passivant: In HSE06 these atoms have left their sites in the clean stack, by up to 2.8 Å: in charge +4, O90 and Si97. The energies and levels of such a charge include that rearrangement. With the passivant: In charge +4 and +3 the atoms ended in different forms in HSE06 and r²SCAN, so part of their difference is one of structure. With the passivant: In HSE06's charge +3 the defect's rebonding has left Si100 short of a bond, about 4 Å away and 4.4 Å into the amorphous SiO₂ from interface 2, amorphous La₂O₃ over amorphous SiO₂. In charge +3 an unpaired electron is centred there. A carrier on such an atom counts as staying at the defect, but the place given doesn't follow it there.", "HSE06": 5.66, "r²SCAN": 5.93}, {"member": "H", "note": "At mid-gap HSE06 has the charge 0 when bare, and +1 with the passivant. In HSE06's charge +3 the passivant has left the vacancy's neighbours, and bonds only to O162. That charge's energies and levels are those of the open vacancy with the passivant beside it. Bare: In HSE06 these atoms have left their sites in the clean stack, by up to 3.2 Å: in charge +2, O90, Si97 and O186; in charge +1, O163; in charge −1 and −2, Si97. The energies and levels of such a charge include that rearrangement. Bare: In HSE06's charge +2 the stack has rebonded well beyond the defect, and an atom over 5 Å away has moved by over 1 Å. Its energy and levels include that rearrangement. With the passivant: In HSE06 these atoms have left their sites in the clean stack, by up to 3.1 Å: in charge +3, O90 and Si97; in charge +1, O163; in charge −1, Si97. The energies and levels of such a charge include that rearrangement. With the passivant: In HSE06's charge +3 the stack has rebonded well beyond the defect, and an atom over 5 Å away has moved by over 1 Å. Its energy and levels include that rearrangement. ", "r²SCAN": 1.74}]}, {"quantity": "the energy that passivation takes up, in eV, with atoms exchanged with their elements and the Fermi level at mid-gap in amorphous La₂O₃", "methods_and_checks": ["Plane-wave PAW DFT, with waves that fade out about a cutoff of 510 eV and end at 561, the one k-point (¼, ¼, ¼) and 0.01 eV of Gaussian smearing. The meta-GGA r²SCAN and the screened hybrid HSE06 each relaxed all the atoms, at a fixed lattice. The learned potential PET-MAD proposed the forms. Each defect is in its lowest held charge, and a group such as OH is whole unless a note says otherwise. A layer's band edges are calculated apart, in the same functional on a k-mesh, and lined up by the potential at its inner atoms. They are the bulk material's, and lack a thin layer's confinement, though a monolayer's are those of the lone sheet. A crystal's have r²SCAN's shift from spin–orbit coupling, which nothing else has, and a glass's lie in the tails of its bands. Against 10 measured activation energies of H₂'s reaction with dangling bonds and of the H's loss, with zero-point terms, HSE06 was 0.35 eV off on average (16% of their size). That missed our marks, but beat predicting no change between like cases. The others' mean misses were: HISS 0.36 eV (17%), r²SCAN 0.39 eV (18%). At the Si and Ge of a channel, its barriers counted from H₂ in the gas were on average 0.33 eV too low (21%), and its energies to free an H atom 0.48 eV too high (18%). Some of the measured barriers count from H₂ dissolved in the oxide, which could move that first error by 0.1 eV (6%) either way. Those are all in Si, SiGe, SiC or SiO₂, and no other material's, passivant's or step's energy was checked. r²SCAN's anharmonic X–H stretches were on average 2.6% from 12 measured ones, some of them on free surfaces. That failed our check, as it did no better between like cases than predicting no change. Against 10 measured levels of dangling bonds at Si and SiC under SiO₂, HSE06 was 0.58 eV off on average (28% of the gap). That failed our check, as it did no better between like cases than predicting no change. On Si its +1/0 levels were on average 0.31 eV too low (28%), and its 0/−1 levels 0.13 eV too high (12%). On SiC those of a C adatom over a second-layer C, which may not be the measured centre, were 2.01 eV too high (62%). Against 46 measured levels of main-group defects in bulk crystals, placed in the middle of such stacks' channels, HSE06 gave a value for 43, and was 0.13 eV off on average (7% of the gap). That missed our marks, but beat predicting no change between like cases. Against 24 measured levels of transition metals placed likewise, HSE06 was 0.18 eV off on average (13% of the gap). That passed our check. Against 9 measured levels in insulators, which are less surely assigned, HSE06 gave a value for 7, and was 0.54 eV off on average (8% of the insulator's calculated gap), mostly too low. That missed our marks, but beat predicting no change between like cases. Against 36 measured valence offsets at insulators, HSE06 was 0.73 eV off on average (36% of their size), mostly too low. That missed our marks, but beat predicting no change between like cases. HSE06's isotropic hyperfine couplings were a median of 22% from 9 measured ones. That missed our marks, but beat predicting no change between like cases."], "members": [{"member": "2 H", "note": "In HSE06's charge +4 the passivant has left the vacancy's neighbours, and bonds only to O165 and O90. The stack's own O90 lies within 1.2 Å of the vacant site, so that charge's energies and levels aren't those of an open vacancy. In HSE06's charge +3 the passivant has left the vacancy's neighbours, and bonds only to O165 and O90. The vacancy has itself moved or spread, so that charge's energies and levels include a rearrangement, which the bare defect's may lack. With the passivant: In HSE06's charge +3 every held start rebonded, so that the defect left the site at which it was made, or spread into the glass. A level to a charge that stayed includes that rearrangement, which needn't be undone when the carrier returns. With the passivant: In HSE06 these atoms have left their sites in the clean stack, by up to 2.8 Å: in charge +4, O90 and Si97. The energies and levels of such a charge include that rearrangement. With the passivant: In charge +4 and +3 the atoms ended in different forms in HSE06 and r²SCAN, so part of their difference is one of structure. With the passivant: In HSE06's charge +3 the defect's rebonding has left Si100 short of a bond, about 4 Å away and 4.4 Å into the amorphous SiO₂ from interface 2, amorphous La₂O₃ over amorphous SiO₂. In charge +3 an unpaired electron is centred there. A carrier on such an atom counts as staying at the defect, but the place given doesn't follow it there."}, {"member": "H", "note": "At mid-gap HSE06 has the charge 0 when bare, and +1 with the passivant. In HSE06's charge +3 the passivant has left the vacancy's neighbours, and bonds only to O162. That charge's energies and levels are those of the open vacancy with the passivant beside it. Bare: In HSE06 these atoms have left their sites in the clean stack, by up to 3.2 Å: in charge +2, O90, Si97 and O186; in charge +1, O163; in charge −1 and −2, Si97. The energies and levels of such a charge include that rearrangement. Bare: In HSE06's charge +2 the stack has rebonded well beyond the defect, and an atom over 5 Å away has moved by over 1 Å. Its energy and levels include that rearrangement. With the passivant: In HSE06 these atoms have left their sites in the clean stack, by up to 3.1 Å: in charge +3, O90 and Si97; in charge +1, O163; in charge −1, Si97. The energies and levels of such a charge include that rearrangement. With the passivant: In HSE06's charge +3 the stack has rebonded well beyond the defect, and an atom over 5 Å away has moved by over 1 Å. Its energy and levels include that rearrangement. "}]}, {"quantity": "the level +1/0 with the passivant, in eV over the valence edge of amorphous La₂O₃", "methods_and_checks": ["Plane-wave PAW DFT, with waves that fade out about a cutoff of 510 eV and end at 561, the one k-point (¼, ¼, ¼) and 0.01 eV of Gaussian smearing. The meta-GGA r²SCAN and the screened hybrid HSE06 each relaxed all the atoms, at a fixed lattice. The learned potential PET-MAD proposed the forms. Each defect is in its lowest held charge, and a group such as OH is whole unless a note says otherwise. A layer's band edges are calculated apart, in the same functional on a k-mesh, and lined up by the potential at its inner atoms. They are the bulk material's, and lack a thin layer's confinement, though a monolayer's are those of the lone sheet. A crystal's have r²SCAN's shift from spin–orbit coupling, which nothing else has, and a glass's lie in the tails of its bands. Against 10 measured activation energies of H₂'s reaction with dangling bonds and of the H's loss, with zero-point terms, HSE06 was 0.35 eV off on average (16% of their size). That missed our marks, but beat predicting no change between like cases. The others' mean misses were: HISS 0.36 eV (17%), r²SCAN 0.39 eV (18%). At the Si and Ge of a channel, its barriers counted from H₂ in the gas were on average 0.33 eV too low (21%), and its energies to free an H atom 0.48 eV too high (18%). Some of the measured barriers count from H₂ dissolved in the oxide, which could move that first error by 0.1 eV (6%) either way. Those are all in Si, SiGe, SiC or SiO₂, and no other material's, passivant's or step's energy was checked. r²SCAN's anharmonic X–H stretches were on average 2.6% from 12 measured ones, some of them on free surfaces. That failed our check, as it did no better between like cases than predicting no change. Against 10 measured levels of dangling bonds at Si and SiC under SiO₂, HSE06 was 0.58 eV off on average (28% of the gap). That failed our check, as it did no better between like cases than predicting no change. On Si its +1/0 levels were on average 0.31 eV too low (28%), and its 0/−1 levels 0.13 eV too high (12%). On SiC those of a C adatom over a second-layer C, which may not be the measured centre, were 2.01 eV too high (62%). Against 46 measured levels of main-group defects in bulk crystals, placed in the middle of such stacks' channels, HSE06 gave a value for 43, and was 0.13 eV off on average (7% of the gap). That missed our marks, but beat predicting no change between like cases. Against 24 measured levels of transition metals placed likewise, HSE06 was 0.18 eV off on average (13% of the gap). That passed our check. Against 9 measured levels in insulators, which are less surely assigned, HSE06 gave a value for 7, and was 0.54 eV off on average (8% of the insulator's calculated gap), mostly too low. That missed our marks, but beat predicting no change between like cases. Against 36 measured valence offsets at insulators, HSE06 was 0.73 eV off on average (36% of their size), mostly too low. That missed our marks, but beat predicting no change between like cases. HSE06's isotropic hyperfine couplings were a median of 22% from 9 measured ones. That missed our marks, but beat predicting no change between like cases."], "members": [{"member": "2 H", "note": "In HSE06 these two charges are never the lowest together. In HSE06's charge +4 the passivant has left the vacancy's neighbours, and bonds only to O165 and O90. The stack's own O90 lies within 1.2 Å of the vacant site, so that charge's energies and levels aren't those of an open vacancy. In HSE06's charge +3 the passivant has left the vacancy's neighbours, and bonds only to O165 and O90. The vacancy has itself moved or spread, so that charge's energies and levels include a rearrangement, which the bare defect's may lack. With the passivant: In HSE06's charge +3 every held start rebonded, so that the defect left the site at which it was made, or spread into the glass. A level to a charge that stayed includes that rearrangement, which needn't be undone when the carrier returns. With the passivant: In HSE06 these atoms have left their sites in the clean stack, by up to 2.8 Å: in charge +4, O90 and Si97. The energies and levels of such a charge include that rearrangement. With the passivant: In charge +4 and +3 the atoms ended in different forms in HSE06 and r²SCAN, so part of their difference is one of structure. With the passivant: In HSE06's charge +3 the defect's rebonding has left Si100 short of a bond, about 4 Å away and 4.4 Å into the amorphous SiO₂ from interface 2, amorphous La₂O₃ over amorphous SiO₂. In charge +3 an unpaired electron is centred there. A carrier on such an atom counts as staying at the defect, but the place given doesn't follow it there.", "HSE06": -0.41, "HISS": -0.12, "TASK": -1.44, "r²SCAN": -1.14}, {"member": "H", "note": "In HSE06's charge +3 the passivant has left the vacancy's neighbours, and bonds only to O162. That charge's energies and levels are those of the open vacancy with the passivant beside it. Bare: In HSE06 these atoms have left their sites in the clean stack, by up to 3.2 Å: in charge +2, O90, Si97 and O186; in charge +1, O163; in charge −1 and −2, Si97. The energies and levels of such a charge include that rearrangement. Bare: In HSE06's charge +2 the stack has rebonded well beyond the defect, and an atom over 5 Å away has moved by over 1 Å. Its energy and levels include that rearrangement. With the passivant: In HSE06 these atoms have left their sites in the clean stack, by up to 3.1 Å: in charge +3, O90 and Si97; in charge +1, O163; in charge −1, Si97. The energies and levels of such a charge include that rearrangement. With the passivant: In HSE06's charge +3 the stack has rebonded well beyond the defect, and an atom over 5 Å away has moved by over 1 Å. Its energy and levels include that rearrangement. ", "HSE06": 2.65, "HISS": 3.06, "TASK": 2.38, "r²SCAN": 1.82}], "agreement": {"margin": 0.05, "HISS against HSE06": {"on_each_member's_sign": {"agree": 2, "disagree": 0}, "on_each_pair's_order": {"agree": 1, "disagree": 0}, "mean_difference": 0.35, "mean_absolute_difference_as_percent_of_the_mean_size": 22.9, "mean_absolute_difference_in_changes_between_members_as_percent_of_their_mean_size": 3.9}, "TASK against HSE06": {"on_each_member's_sign": {"agree": 2, "disagree": 0}, "on_each_pair's_order": {"agree": 1, "disagree": 0}, "mean_difference": -0.65, "mean_absolute_difference_as_percent_of_the_mean_size": 42.5, "mean_absolute_difference_in_changes_between_members_as_percent_of_their_mean_size": 24.8}, "r²SCAN against HSE06": {"on_each_member's_sign": {"agree": 2, "disagree": 0}, "on_each_pair's_order": {"agree": 1, "disagree": 0}, "mean_difference": -0.78, "mean_absolute_difference_as_percent_of_the_mean_size": 51.0, "mean_absolute_difference_in_changes_between_members_as_percent_of_their_mean_size": 3.3}}}]}